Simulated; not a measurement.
{"formula": "BiSc6S3", "space_group": "P2_1/m", "property": "plasma frequency and Fermi velocity", "method": {"name": "r²SCAN", "program": "The DFT code and BoltzTraP2 26.3.1", "known_error": "In our tests on 28 metals, its plasma frequencies missed the measured ones by 13% in the median and were mostly too high, most of all in the magnets Fe and FeSn, at 1.7 and 2.6 times the measured."}, "notes": ["BoltzTraP2 interpolated the bands from 998 irreducible k-points. The sums over the Fermi surface are at 300 K, without spin–orbit coupling. The plasma frequency is Drude's, unscreened. All electrons are taken to have one mean free path λ, which isn't calculated. Correlations that make electrons heavier are left out.", "These are the figures of the magnetic order that is given, and can change much with that order."], "caution": "The crystal's structure or ground state is in some doubt; see the notes after the results.", "structure": {"cell": {"a": 9.925, "b": 3.634, "c": 11.786, "beta": 101.63}, "sites": [["Bi", "2e", 0.0562, 0.25, 0.185], ["Sc", "2e", 0.1919, 0.25, 0.9556], ["Sc", "2e", 0.3792, 0.25, 0.5093], ["Sc", "2e", 0.534, 0.25, 0.1179], ["Sc", "2e", 0.6727, 0.25, 0.7357], ["Sc", "2e", 0.7932, 0.25, 0.2938], ["Sc", "2e", 0.9123, 0.25, 0.5976], ["S", "2e", 0.15, 0.25, 0.5576], ["S", "2e", 0.5184, 0.25, 0.3357], ["S", "2e", 0.6439, 0.25, 0.9428]], "relaxed_in": "r²SCAN", "starting_structure": "a calculated one from the Alexandria database"}, "values": {"plasma_frequency_eV": 1.59, "rms_fermi_velocity_1e5_m_per_s": 2.0, "resistivity_times_mean_free_path_1e-16_ohm_m2": 42.8, "lowest_plasma_frequency_eV": 1.04, "highest_plasma_frequency_eV": 2.18, "resistivity_times_mean_free_path_along_best_axis_1e-16_ohm_m2": 25.3, "resistivity_times_mean_free_path_along_worst_axis_1e-16_ohm_m2": 83.5}, "ground_state": {"method": "r²SCAN", "program": "dft", "energy_above_hull_meV_per_atom": 91, "magnetic_order": "antiferromagnetic", "kind_of_order_is_decided_in_this_method": false}, "notes_on_the_results": {"notes": ["The plasma frequency is 2.18 eV along b, 1.33 at 16° from c and 1.04 at 16° from the normal to the bc plane, with a root mean square of 1.59. On their own k-mesh, these sums have 0.51 states per eV and atom at the Fermi level.", "The resistivity times λ is 25.3 × 10⁻¹⁶ Ω m² along b, 53.8 at 16° from c and 83.5 at 16° from the normal to the bc plane, with a harmonic mean of 42.8.", "The remaining notes are on the crystal's structure and ground state.", "The crystal's relaxation moved far from the starting structure.", "The magnetic order is undecided, since the lowest states are too close to rank with confidence. Only some starts reach its moments, and DFT often gives such a metal moments that the real one lacks, so this one's may not be real."]}, "run_times": {"this_property": ["r²SCAN single point with band energies, 8 runs (20 atoms, 210 k-points, spin-polarised): from 2.4 min (bands at 55 k-points) to 4.5 min (bands at 320 k-points) on 16 vCPUs (AMD EPYC), summing to 30 min.", "BoltzTraP2, band interpolation and Boltzmann transport, 4 runs (20 atoms, 20 bands): from 3 s (55 irreducible k-points) to 6 s (998 irreducible k-points) on 4 vCPUs (AMD EPYC), summing to 18 s.", "Together these used 8.0 vCPU-hours."]}}